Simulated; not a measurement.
{"material": "amorphous Si₆₃N₂₆H₁₁ at 2.630 g/cm³", "family": "covalent amorphous films", "design": {"base": "Si", "second": "N", "second_percent": 26, "third": "H", "third_percent": 11, "fourth": null, "fourth_percent": 0, "packing": 104}, "nominal_atomic_percent": {"H": 11.0, "N": 26.0, "Si": 63.0}, "method": "One cell of this glass, which learned potentials quenched from the melt and DFT then relaxed. One cell's values scatter about the glass's. Springs hindered gas molecules from forming while it was hot, and where there is Si they also hinder any O from bonding to C or H. The density is an input. So fast a quench leaves far more dangling bonds than a real film has, and the composition may really crystallise or unmix. VASP then calculated the cells in r²SCAN+rVV10 at one k-point, without spin. A cell counts as relaxed if no force is over 0.15 eV/Å. A learned potential proposes how the ions follow a strain or a field, and directions in which it slides are pinned. That can leave one cell's modulus a fifth too high. The moduli are Voigt's averages, an upper bound. Neighbours are counted within 0.4 Å of the sum of their covalent radii but not across four-membered rings, and their means are over the atoms other than hydrogen. The mean bond length averages each kind of bond's median, and leaves out bonds to hydrogen. The formation energy is from the elements' crystals and molecules, whose runs had their own cutoff and k-meshes, with no correction. The electrons' responses are plain r²SCAN's. The spectrum is of independent electrons on a finer mesh, with the empty bands raised by HSE06's shift. The index is at 633 nm, from ε∞ in a finite field, with that spectrum's dispersion. A defect's absorption can pull a cell's index below √ε∞.", "check_against_measurements": {"summary": "Against measurements on deposited films, at their measured densities, this method's mean error, and its root-mean-square error in a change, were: Young's modulus 15% high and 31% (9 cases, and 4 with no value); index 31% high and 76% (10 cases, and 7 with no value); dielectric constant κ 4% low and 23% (13 cases, and 1 with no value). Over amorphous materials of all sorts, they were 1% high and 2% for 50 bond lengths, and 1% high and 13% for 53 coordination numbers. The index did no better than predicting no change. No formation energy or thermal conductivity was compared.", "properties": {"Young's modulus": {"bar": "missed, with an error in a change of 31%, against a bar of 22% and 143% for predicting no change", "least_change_taken_as_resolved": "37%"}, "dielectric constant κ": {"bar": "missed, with an error in a change of 23%, against a bar of 15% and 40% for predicting no change", "least_change_taken_as_resolved": "27%"}, "mean bond length": {"bar": "missed, with an error in a change of 2.7% among films, against a bar of 2% and 22% for predicting no change", "least_change_taken_as_resolved": "4%"}, "mean coordination number": {"bar": "missed, with an error in a change of 13% (15% among films), against a bar of 10% and 69% for predicting no change", "least_change_taken_as_resolved": "17%"}}, "failed": {"refractive index": "an error in a change of 76%, against a bar of 3.5% and 18% for predicting no change"}}, "atoms_in_the_cell": {"H": 12, "N": 28, "Si": 68}, "density_g_per_cm3": 2.63, "youngs_modulus_gpa": 164.673, "mean_coordination": 3.74, "mean_bond_length_angstrom": 2.062, "formation_energy_ev_per_atom": -0.306, "pressure_gpa": 1.789, "static_dielectric_constant": 15.241, "refractive_index": 3.581, "bulk_modulus_gpa": 106.642, "shear_modulus_gpa": 66.259, "electronic_dielectric_constant": 11.394, "hse06_gap_between_levels_at_gamma_ev": 0.797, "failures": [], "structure_from_the_learned_potential": {"cubic_cell_side_angstrom": 11.347, "positions_angstrom": {"H": [[5.079, 1.232, 10.034], [5.29, 3.492, 7.28], [0.953, 7.306, 8.059], [6.358, 6.512, 9.978], [2.373, 0.278, 9.737], [2.888, 5.664, 0.621], [2.243, 6.797, 9.995], [3.379, 6.721, 5.42], [1.054, 1.182, 0.303], [0.097, 0.189, 2.987], [7.656, 8.318, 10.737], [4.168, 5.495, 9.572]], "N": [[0.391, 9.047, 3.639], [0.15, 9.581, 6.326], [0.249, 11.245, 8.457], [10.043, 8.888, 8.67], [6.541, 7.051, 4.98], [4.702, 8.579, 6.587], [2.518, 9.686, 7.945], [3.928, 8.659, 3.773], [4.859, 4.617, 4.82], [6.63, 10.66, 10.724], [4.844, 11.009, 2.264], [7.514, 8.334, 7.336], [3.304, 8.1, 0.9], [9.034, 10.832, 7.076], [5.573, 6.254, 7.566], [1.125, 9.381, 10.356], [2.057, 10.38, 1.627], [3.975, 10.306, 10.979], [5.066, 10.672, 8.369], [4.97, 2.31, 3.085], [9.132, 8.7, 5.161], [2.093, 2.42, 3.089], [2.06, 6.82, 3.066], [3.509, 1.496, 0.755], [4.462, 8.161, 9.44], [0.581, 7.968, 1.08], [4.93, 6.399, 2.507], [10.42, 6.718, 2.723]], "Si": [[10.945, 1.453, 0.277], [3.496, 2.682, 10.747], [7.878, 0.117, 3.523], [2.151, 2.245, 4.819], [5.894, 0.348, 7.217], [1.211, 10.565, 3.166], [10.71, 9.027, 10.28], [8.064, 0.61, 8.06], [8.951, 7.545, 2.091], [10.334, 2.725, 2.134], [4.557, 8.59, 11.166], [8.455, 3.765, 1.296], [9.747, 10.81, 0.158], [0.146, 4.28, 6.851], [4.174, 9.244, 8.096], [2.455, 4.259, 0.757], [8.469, 9.833, 1.878], [9.813, 5.818, 7.193], [3.186, 4.434, 5.41], [7.937, 0.389, 10.42], [5.366, 2.936, 4.659], [1.03, 3.719, 2.521], [6.302, 4.703, 7.542], [3.449, 8.211, 5.401], [10.719, 2.862, 9.695], [8.169, 7.425, 4.388], [8.585, 5.933, 9.814], [8.732, 2.758, 8.472], [9.568, 1.662, 4.122], [2.796, 2.42, 8.425], [7.745, 2.897, 4.864], [1.648, 10.494, 9.185], [1.808, 9.006, 0.552], [2.688, 11.323, 4.89], [0.57, 1.596, 8.052], [3.55, 11.151, 1.093], [5.164, 11.107, 10.014], [10.863, 5.261, 10.132], [5.537, 3.819, 11.22], [7.008, 2.121, 0.492], [5.551, 6.05, 0.844], [6.801, 9.192, 0.278], [4.476, 2.092, 6.731], [5.991, 1.039, 2.346], [1.653, 5.426, 4.008], [7.915, 5.987, 0.708], [2.313, 4.565, 7.631], [7.712, 4.554, 3.297], [3.519, 2.614, 2.125], [11.317, 2.192, 5.786], [6.421, 10.667, 5.156], [8.321, 4.172, 6.648], [5.09, 6.584, 9.207], [8.829, 7.688, 8.3], [10.534, 10.185, 7.616], [1.895, 9.687, 6.329], [7.128, 4.066, 9.542], [4.53, 10.288, 3.82], [9.648, 5.698, 3.967], [3.576, 7.491, 2.517], [6.112, 7.554, 6.591], [11.323, 6.226, 5.415], [10.637, 7.147, 0.232], [0.559, 7.606, 2.709], [1.347, 6.211, 8.983], [5.791, 5.806, 3.907], [8.113, 9.598, 6.241], [10.876, 8.595, 5.084]]}}, "structure_relaxed_by_dft": {"cubic_cell_side_angstrom": 11.347, "positions_angstrom": {"H": [[5.031, 1.251, 10.004], [5.229, 3.497, 7.398], [0.931, 7.335, 8.053], [6.353, 6.406, 9.93], [2.363, 0.322, 9.766], [2.791, 5.684, 0.533], [2.288, 6.818, 9.958], [3.319, 6.712, 5.421], [1.065, 1.202, 0.349], [0.09, 0.227, 2.982], [7.655, 8.349, 10.698], [4.118, 5.441, 9.491]], "N": [[0.438, 9.094, 3.67], [0.173, 9.587, 6.343], [0.251, 11.228, 8.477], [10.064, 8.825, 8.658], [6.514, 7.086, 4.966], [4.687, 8.564, 6.599], [2.537, 9.701, 7.97], [3.927, 8.658, 3.791], [4.86, 4.587, 4.803], [6.61, 10.705, 10.746], [4.845, 11.004, 2.273], [7.508, 8.325, 7.339], [3.319, 8.128, 0.936], [9.039, 10.812, 7.102], [5.571, 6.225, 7.532], [1.128, 9.387, 10.375], [2.074, 10.406, 1.639], [3.978, 10.274, 10.979], [5.093, 10.653, 8.374], [4.959, 2.273, 3.096], [9.147, 8.721, 5.141], [2.076, 2.404, 3.053], [2.073, 6.823, 3.063], [3.528, 1.495, 0.729], [4.492, 8.126, 9.443], [0.606, 7.998, 1.127], [4.928, 6.371, 2.495], [10.423, 6.781, 2.946]], "Si": [[10.951, 1.451, 0.266], [3.494, 2.668, 10.696], [7.884, 0.066, 3.511], [2.097, 2.269, 4.793], [5.929, 0.347, 7.247], [1.213, 10.606, 3.155], [10.718, 9.006, 10.28], [8.102, 0.628, 8.075], [9.029, 7.47, 2.011], [10.292, 2.73, 2.112], [4.592, 8.533, 11.184], [8.389, 3.807, 1.373], [9.74, 10.801, 0.146], [11.304, 4.325, 7.047], [4.192, 9.226, 8.119], [2.444, 4.256, 0.694], [8.469, 9.76, 1.875], [9.579, 5.958, 6.642], [3.175, 4.435, 5.369], [7.931, 0.424, 10.441], [5.382, 2.908, 4.657], [1.011, 3.697, 2.441], [6.32, 4.69, 7.53], [3.434, 8.199, 5.414], [10.774, 2.902, 9.69], [8.15, 7.445, 4.349], [8.64, 5.92, 9.844], [8.773, 2.766, 8.5], [9.572, 1.62, 4.107], [2.737, 2.436, 8.385], [7.716, 2.783, 4.873], [1.668, 10.504, 9.219], [1.829, 9.018, 0.573], [2.691, 0.001, 4.894], [0.536, 1.572, 8.039], [3.564, 11.15, 1.078], [5.144, 11.114, 10.022], [10.921, 5.294, 10.164], [5.515, 3.809, 11.186], [6.983, 2.14, 0.519], [5.474, 6.039, 0.787], [6.824, 9.219, 0.257], [4.522, 2.113, 6.765], [6.003, 1.02, 2.339], [1.666, 5.385, 3.915], [7.83, 5.99, 0.697], [2.248, 4.592, 7.556], [7.791, 4.575, 3.439], [3.521, 2.608, 2.104], [11.275, 2.265, 5.799], [6.424, 10.652, 5.178], [8.316, 4.054, 6.632], [5.074, 6.527, 9.201], [8.854, 7.606, 8.238], [10.544, 10.158, 7.636], [1.912, 9.723, 6.357], [7.151, 4.093, 9.54], [4.526, 10.284, 3.824], [9.717, 5.726, 4.164], [3.589, 7.487, 2.529], [6.107, 7.554, 6.588], [0.266, 6.258, 5.519], [10.659, 7.172, 0.284], [0.575, 7.637, 2.756], [1.367, 6.238, 8.96], [5.806, 5.806, 3.906], [8.121, 9.583, 6.26], [10.895, 8.624, 5.084]]}}, "run_times": ["melt and quenches on learned NEPs in LAMMPS, and an anneal on PET-MAD-S 1.6, 6 runs (108 atoms): 5,626 to 7,739 s each on 4 vCPUs (AMD EPYC).", "r²SCAN+rVV10 relaxation in VASP, 6 runs (108 atoms): 487 to 1,054 s each on 16 vCPUs (AMD EPYC).", "r²SCAN response to a field in VASP, with no result: 7,398 s on 16 vCPUs (AMD EPYC).", "r²SCAN+rVV10 elastic constants in VASP, 6 runs (108 atoms): 558 to 1,453 s each on 16 vCPUs (AMD EPYC, Intel Xeon).", "HSE06 levels in VASP, 4 runs (108 atoms): 121 to 207 s each on 16 vCPUs (AMD EPYC).", "r²SCAN optical spectrum in VASP, 4 runs (108 atoms): 276 to 658 s each on 16 vCPUs (AMD EPYC).", "r²SCAN response to a field in VASP, 3 runs (108 atoms): 1,496 to 2,728 s each on 16 vCPUs (AMD EPYC).", "r²SCAN response to a field in VASP (again, by damped steps, as the Born charges had missed their sum rule) (108 atoms): 5,696 s on 16 vCPUs (AMD EPYC).", "r²SCAN+rVV10 force constants in VASP, 3 runs (108 atoms): 530 to 591 s each on 16 vCPUs (AMD EPYC)."]}